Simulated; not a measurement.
{"formula": "In2S3", "space_group": "R-3", "property": "relaxed structure and formation energy", "method": {"name": "r²SCAN", "program": "dft", "known_error": "On compounds other than oxides and halides in our tests, it missed measured formation enthalpies by 0.06 eV per atom and volumes by 1.6% on average. Its competing phases and elements may have used any of our builds. Put on one zero, their energies agreed within 0.13 meV per atom in nine of ten, but about one magnetic run in fifty ended in another state."}, "notes": ["A learned potential took the relaxation's first steps, and DFT finished it. No distortion of lower symmetry was looked for, except any that an order of spins or orbitals brings, so the crystal may be unstable against one.", "The hull is built from a list of measured and predicted phases of these elements, in the same method. Most of those were relaxed by a learned potential and then loosely by DFT, which in a few left the potential's cell as it was.", "A label such as In1 counts that element's sites, in the structure's order.", "The formation energy is relative to tetragonal In and orthorhombic S₈."], "values": {"formation_energy_eV_per_atom": -0.724, "energy_above_hull_meV_per_atom": 43, "cohesive_energy_eV_per_atom": 3.46, "band_gap_eV": 1.01, "gap_is_direct": false, "least_direct_gap_eV": 1.15, "density_g_per_cm3": 4.68, "volume_Å3_per_atom": 23.1, "magnetic_order": "none", "dimensions_of_bonding": 3, "is_polar": false, "nearest_neighbours_Å": {"In–S": 2.58}, "neighbours": {"In1": "6 S at 2.64 Å [InS₆ octahedron, angles 85 to 95°]", "In2": "6 S at 2.62 Å [InS₆ octahedron]", "In3": "6 S (3 at 2.58 and 3 at 2.72 Å) [InS₆ octahedron, angles 82 to 103°]", "S": "4 In at 2.58 to 2.72 Å"}, "shortest_distances_of_other_pairs_Å": {"In–In": 3.44}, "lowest_mixture_of_other_formulas": [{"formula": "In11S16", "space_group": "P-4m2", "share_of_atoms": 0.982, "formation_energy_eV_per_atom": -0.744, "structure_is_from": "the Materials Project"}, {"formula": "S", "share_of_atoms": 0.018}], "energy_above_that_mixture_meV_per_atom": 7}, "measured": ["Measured on In2S3 (β, I41/amd): band gap 2.0 eV (direct).", "Measured on In2S3 (I41/amd): band gap 2.12 eV (powder, optical characterisation).", "Measured on In2S3 (β, I41/amd): band gap 2.1 eV (indirect).", "Measured on In2S3 (I41/amd): cohesive energy 3.45 eV per atom (heats of formation).", "Measured on In2S3 (β, I41/amd): density 4.613 g/cm³ (single crystal).", "Measured on In2S3 (β, I41/amd): density 4.61 g/cm³.", "Measured on In2S3 (I41/amd): formation enthalpy -355.6 kJ/mol (298 K).", "Measured on In2S3 (I41/amd): formation enthalpy -85 kcal/mol (298 K).", "Measured on In2S3 (β, I41/amd): smallest direct gap 2.03 eV (300 K, optical).", "Measured on In2S3 (β, I41/amd): smallest direct gap 2.0 eV (300 K, optical).", "Measured on In2S3 (β, tetragonal, spinel type, I41/amd): smallest direct gap 2.03 eV.", "Measured on In2S3 (R-3c): volume 21.83 Å³/atom (diffraction)."], "structure": {"cell": {"a": 6.56, "c": 18.599}, "sites": [["In", "3a", 0, 0, 0], ["In", "3b", 0, 0, 0.5], ["In", "6c", 0, 0, 0.1847], ["S", "18f", 0.0136, 0.3612, 0.7557]], "relaxed_in": "r²SCAN", "before_relaxation": {"source": "a calculated one from the Open Quantum Materials Database", "space_group": "R-3", "cell": {"a": 6.606, "c": 18.797}, "sites": [["In", "3a", 0, 0, 0], ["In", "3b", 0, 0, 0.5], ["In", "6c", 0, 0, 0.1838], ["S", "18f", 0.0137, 0.3613, 0.756]]}}, "notes_on_the_results": {"notes": ["Through its 6 S, In1 shares faces with 2 In, and corners with 12 In (In–S–In 128 to 137°). Through its 6 S, In2 shares edges with 6 In, and corners with 6 In (In–S–In 137°). Through its 6 S, In3 shares a face with 1 In, edges with 6 In, and corners with 3 In (In–S–In 128°).", "The crystal lies 43 meV per atom above another structure of this formula, a measured one (COD 4000813) in space group I4_1/amd. That structure has a formation energy of −0.767 eV per atom and 24.1 Å³ per atom, and is listed with 40 atoms in its primitive cell. On its own mesh of k-points, that structure's gap is 1.4 eV in r²SCAN.", "No moments survive from a start with parallel spins.", "The band gap is indirect, from a point near k = (0.17, 0.15, 0.09) to Γ. The least direct gap lies at Γ. Here k is in the reciprocal axes of the conventional cell.", "At its size, the gap in r²SCAN is typically 20 to 40% too narrow, by our tests, and can be under half the real one."]}, "run_times": {"relaxation_and_ground_state": ["The learned potential PET-MAD, first guess at the structure, which DFT may not use (10 atoms): 14 s on 4 vCPUs (AMD EPYC).", "r²SCAN single point, 2 runs (10 atoms): 9 s (50 k-points, spin-polarised) and 10 s (196 k-points) on 4 vCPUs (AMD EPYC).", "r²SCAN relaxation (10 atoms, 50 k-points, 5 steps): 11 s on 4 vCPUs (AMD EPYC).", "r²SCAN single point with band energies, 2 runs (10 atoms, 50 k-points): 9 s (bands at 18 k-points) and 16 s (bands at 64 k-points) on 4 vCPUs (AMD EPYC).", "Together these used 4.6 vCPU-minutes."]}}